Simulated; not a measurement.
{"formula": "HfF4", "space_group": "P4_2/m", "property": "relaxed structure and formation energy", "method": {"name": "r²SCAN", "program": "dft", "known_error": "On oxides and halides in our tests, it missed measured formation enthalpies by 0.07 eV per atom and volumes by 1% on average. Its competing phases and elements may have used one too. Put on one zero, their energies agreed within 0.13 meV per atom in nine of ten, but about one magnetic run in fifty ended in another state."}, "notes": ["A learned potential took the relaxation's first steps, and DFT finished it. No distortion of lower symmetry was looked for, except any that an order of spins or orbitals brings, so the crystal may be unstable against one.", "The values with spin–orbit coupling rest on a further run, with no atom moved. All the others leave it out.", "The hull is built from a list of measured and predicted phases of these elements, in the same method. Most of those were relaxed by a learned potential and then loosely by DFT, which in a few left the potential's cell as it was.", "In our tests the cohesive energies of 22 transition metals missed by 0.4 eV per atom on average, and a compound carries its elements' errors in proportion.", "A label such as F1 counts that element's sites, in the structure's order.", "The formation energy is relative to hcp Hf and F₂ molecules.", "The gap of a halide in r²SCAN is typically 25 to 35% too narrow, by our tests."], "caution": "Some of these results are doubtful; see the notes after them.", "values": {"formation_energy_eV_per_atom": -4.076, "energy_above_hull_meV_per_atom": 0, "cohesive_energy_eV_per_atom": 6.05, "band_gap_eV": 6.62, "gap_is_direct": true, "least_direct_gap_eV": 6.62, "density_g_per_cm3": 7.11, "volume_Å3_per_atom": 11.88, "magnetic_order": "none", "formation_energy_with_spin_orbit_eV_per_atom": -4.071, "band_gap_with_spin_orbit_eV": 6.6, "least_direct_gap_with_spin_orbit_eV": 6.6, "dimensions_of_bonding": 3, "is_polar": false, "nearest_neighbours_Å": {"Hf–F": 2.03}, "neighbours": {"Hf": "8 F at 2.03 to 2.18 Å [HfF₈ triangular dodecahedron]", "F1, F4, F5 and F6": "2 Hf at 2.03 to 2.18 Å (151 to 174° apart)", "F2 and F3": "2 Hf at 2.10 to 2.12 Å (113 to 114° apart)"}, "shortest_distances_of_other_pairs_Å": {"Hf–Hf": 3.54}, "lowest_mixture_of_other_formulas": [{"formula": "F2", "space_group": "C2/c", "share_of_atoms": 0.8, "formation_energy_eV_per_atom": -0.048, "structure_is_from": "the Materials Project"}, {"formula": "Hf", "share_of_atoms": 0.2}], "energy_above_that_mixture_meV_per_atom": -4037}, "measured": ["Measured on HfF4 (C2/c): cohesive energy 5.97 eV per atom (heats of formation).", "Measured on HfF4 (monoclinic, C2/c): density 7.13 g/cm³.", "Measured on HfF4 (monoclinic, C2/c): density 7.1 g/cm³ (298 K).", "Measured on HfF4 (monoclinic, C2/c): formation enthalpy -461.4 kcal/mol (298 K).", "Measured on HfF4 (C2/c): volume 11.89 Å³/atom (diffraction)."], "structure": {"cell": {"a": 7.867, "c": 7.681}, "sites": [["Hf", "8k", 0.1805, 0.3174, 0.2302], ["F", "4i", 0, 0.5, 0.2986], ["F", "4j", 0.1645, 0.4615, 0], ["F", "4j", 0.2084, 0.1717, 0], ["F", "4j", 0.3182, 0.8049, 0], ["F", "8k", 0.0597, 0.7885, 0.193], ["F", "8k", 0.2967, 0.5629, 0.2873]], "relaxed_in": "r²SCAN", "before_relaxation": {"source": "a calculated one from the Materials Cloud three-dimensional crystals database, as copied in the data set Massive Atomic Diversity", "space_group": "P4_2/m", "cell": {"a": 7.834, "c": 7.645}, "sites": [["Hf", "8k", 0.1803, 0.3175, 0.2301], ["F", "4i", 0, 0.5, 0.2975], ["F", "4j", 0.1648, 0.4614, 0], ["F", "4j", 0.2076, 0.1721, 0], ["F", "4j", 0.3183, 0.8058, 0], ["F", "8k", 0.0597, 0.7887, 0.1941], ["F", "8k", 0.2966, 0.5634, 0.2862]]}}, "notes_on_the_results": {"notes": ["Through its 8 F, Hf shares an edge with 1 Hf, and corners with 6 Hf.", "Another structure of this formula, one built by analogy with a form of ZrF₄, in space group P2_1/c, is level with the crystal, and has nearly the same volume.", "Another structure of this formula, a measured one (COD 1539700) in space group C2/c, lies 6 meV per atom above the crystal.", "The relaxed crystal is itself among the listed phases, one built by analogy with a form of ZrF₄.", "No moments survive from a start with parallel spins.", "The band gap is direct, at M. The valence bands are as high at A, to within 0.01 eV."]}, "run_times": {"relaxation_and_ground_state": ["The learned potential PET-MAD, first guess at the structure, which DFT may not use (40 atoms): 14 s on 4 vCPUs (AMD EPYC).", "r²SCAN single point, 3 runs (40 atoms): from 19 s (3×3×3 k-mesh) to 64 s (96 k-points) on 4 vCPUs, summing to 1.8 min.", "r²SCAN relaxation (40 atoms, 3×3×3 k-mesh, 5 steps): 19 s on 4 vCPUs (Intel Xeon 6975P-C).", "r²SCAN single point with band energies, 2 runs (40 atoms, 3×3×3 k-mesh): 11 s (bands at 12 k-points) and 16 s (bands at 38 k-points) on 16 vCPUs (AMD EPYC).", "r²SCAN+SOC single point with band energies (40 atoms, 3×3×3 k-mesh, bands at 11 k-points): 34 s on 16 vCPUs (AMD EPYC).", "Together these used 26 vCPU-minutes."]}}